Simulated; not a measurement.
{"formula": "Cu2HgO3", "space_group": "Pmmn", "property": "relaxed structure and formation energy", "method": {"name": "r²SCAN", "program": "dft", "known_error": "On oxides and halides in our tests, it missed measured formation enthalpies by 0.07 eV per atom and volumes by 1% on average. Its competing phases and elements may have used any of our builds. Put on one zero, their energies agreed within 0.13 meV per atom in nine of ten, but about one magnetic run in fifty ended in another state."}, "notes": ["A learned potential took the relaxation's first steps, and DFT finished it. No distortion of lower symmetry was looked for, except any that an order of spins or orbitals brings, so the crystal may be unstable against one.", "The values with spin–orbit coupling rest on a further run, with no atom moved and the spins started along c. All the others leave it out.", "The hull is built from a list of measured and predicted phases of these elements, in the same method. Most of those were relaxed by a learned potential and then loosely by DFT, which in a few left the potential's cell as it was.", "In our tests the cohesive energies of 22 transition metals missed by 0.4 eV per atom on average, and a compound carries its elements' errors in proportion.", "A label such as O1 counts that element's sites, in the structure's order.", "The formation energy is relative to fcc Cu, solid Hg and O₂ molecules.", "Our list of phases has no other structure of this formula, so none was compared.", "r²SCAN binds monovalent Cu in oxides too weakly against divalent Cu and the metal, by about 0.1 eV for each Cu atom in our test against measurement. So it makes Cu₂O unstable against CuO and Cu, though the real one is stable.", "Without a U, r²SCAN can turn an insulating oxide or halide with moments into a metal.", "r²SCAN can give a metal moments that are too large, or that the real one lacks, and can choose the wrong order."], "caution": "Some of these results are doubtful; see the notes after them.", "structure": {"origin_choice": 2, "cell": {"a": 3.899, "b": 9.877, "c": 3.892}, "sites": [["Cu", "4e", 0.25, 0.5858, 0.1542], ["Hg", "2a", 0.25, 0.25, 0.3085], ["O", "2b", 0.25, 0.75, 0.4141], ["O", "4e", 0.25, 0.075, 0.8808]], "relaxed_in": "r²SCAN", "before_relaxation": {"source": "a calculated one from the Alexandria database", "space_group": "Pmmn", "origin_choice": 2, "cell": {"a": 3.942, "b": 9.881, "c": 4.095}, "sites": [["Cu", "4e", 0.25, 0.5881, 0.1387], ["Hg", "2a", 0.25, 0.25, 0.3267], ["O", "2b", 0.25, 0.75, 0.3953], ["O", "4e", 0.25, 0.0774, 0.8953]]}}, "values": {"formation_energy_eV_per_atom": -0.564, "energy_above_hull_meV_per_atom": 84, "cohesive_energy_eV_per_atom": 3.36, "band_gap_eV": 0.0, "states_at_fermi_level_per_eV_per_atom": 0.013, "unenhanced_sommerfeld_coefficient_mJ_per_K2_per_mol_of_atoms": 0.03, "density_g_per_cm3": 8.32, "volume_Å3_per_atom": 12.49, "magnetic_order": "antiferromagnetic", "kind_of_order_is_decided_in_this_method": true, "net_moment_μB_per_formula_unit": 0.0, "formation_energy_with_spin_orbit_eV_per_atom": -0.562, "band_gap_with_spin_orbit_eV": 0.0, "states_at_fermi_level_with_spin_orbit_per_eV_per_atom": 0.013, "dimensions_of_bonding": 3, "is_polar": false, "nearest_neighbours_Å": {"Cu–O": 1.91, "Hg–O": 2.23}, "neighbours": {"Cu": "4 O (2 at 1.91 and 2 at 1.96 Å) [CuO₄ square, angles 85 to 95°]", "Hg": "6 O (2 at 2.23, 2 at 2.40 and 2 at 2.82 Å)", "O1": "2 Cu at 1.91 Å (116° apart) and 2 Hg at 2.23 Å", "O2": "3 Cu (1 at 1.91 and 2 at 1.96 Å) and 2 Hg at 2.40 and 2.82 Å"}, "shortest_distances_of_other_pairs_Å": {"Cu–Cu": 2.85, "Cu–Hg": 3.11, "Hg–Hg": 3.89}, "lowest_mixture_of_other_formulas": [{"formula": "CuO", "space_group": "C2/c", "share_of_atoms": 0.667, "formation_energy_eV_per_atom": -0.771, "structure_is_from": "the Materials Project"}, {"formula": "HgO", "space_group": "Pnma", "share_of_atoms": 0.333, "formation_energy_eV_per_atom": -0.403, "structure_is_from": "the Materials Project"}], "energy_above_that_mixture_meV_per_atom": 84}, "notes_on_the_results": {"notes": ["The states at the Fermi level are averaged over about 0.1 eV. The mesh of k-points doesn't resolve so few, so they and the Sommerfeld coefficient are only rough.", "Through its 4 O, Cu shares edges with 2 Cu and 2 Hg, and corners with 3 Cu (Cu–O–Cu 116 to 170°) and 4 Hg. Through its 6 O, Hg shares edges with 4 Cu and 2 Hg, and corners with 8 Cu and 2 Hg (Hg–O–Hg 122°).", "Any gap is under 0.05 eV, as the valence and conduction bands touch or nearly do.", "With spin–orbit coupling any gap is at most 0.04 eV."]}, "run_times": {"relaxation_and_ground_state": ["The learned potential PET-MAD, first guess at the structure, which DFT may not use (12 atoms): 15 s on 4 vCPUs (Intel Xeon).", "r²SCAN single point, 15 runs (12 atoms): from 16 s (224 k-points, light settings) to 2.0 min (196 k-points, spin-polarised, light settings) on 4 vCPUs (Intel Xeon), summing to 11 min.", "r²SCAN single point, 22 runs (spin-polarised): from 9 s (24 atoms, 100 k-points, light settings) to 64 s (24 atoms, 320 k-points) on 16 vCPUs, summing to 8.6 min.", "r²SCAN relaxation, 6 runs (spin-polarised): from 22 s to 46 s (both of those: 12 atoms, 240 k-points, 7 steps) on 16 vCPUs (Intel Xeon), summing to 3.5 min.", "r²SCAN single point with band energies, 2 runs (24 atoms, 320 k-points, spin-polarised): 51 s (bands at 20 k-points) and 2.1 min (bands at 217 k-points) on 16 vCPUs (Intel Xeon).", "r²SCAN single point with density of states (24 atoms, 75 k-points, 600-point k-mesh for the density of states, spin-polarised): 2.2 min on 16 vCPUs (Intel Xeon).", "r²SCAN+SOC single point with density of states (24 atoms, 75 k-points, 600-point k-mesh for the density of states): 23 min on 16 vCPUs (Intel Xeon).", "r²SCAN+SOC single point with band energies (24 atoms, 75 k-points, bands at 13 k-points): 2.4 min on 16 vCPUs (Intel Xeon).", "Together these used 12 vCPU-hours."]}}